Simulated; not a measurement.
{"material": "ScOsB2", "space_group": "Pnma (62)", "method": "Plane-wave PAW DFT in our DFT code, on a perfect, fully ordered crystal, which may really be disordered, or stable only at another pressure or temperature. The main method, r²SCAN, relaxed it at 0 K within its space group, and searched its primitive cell for a lower electronic or magnetic state. Its Fermi surface is in r²SCAN, PBEsol, LAK (the meta-GGA of Lebeda, Aschebrock and Kümmel), HSE06 and r²SCAN with spin–orbit coupling, all from that structure and any moments, with no further search. Spin–orbit coupling is left out unless it's named. The interpolated bands were cut into sheets at a row of energies, for a thermal mean at 295 K, and Chambers's formula was summed over the electrons' semiclassical orbits on them, without magnetic breakdown. Except in any section on phonons, the scattering isn't calculated. Every state is assumed to have either the same mean free path λ or the same relaxation time, whose size then cancels from the weak-field Hall coefficient.", "definitions": "The Hall tensor R is that of E = (R B) × J, and is negative for electrons. Its mean is a third of its trace. The Hall density is 1/|eR|, from that mean, and counts the carriers only for a single round pocket. ρλ is the resistivity times an equal path, and its mean is that of the mean conductivity. The Hall mobility is the size of the mean R over the mean resistivity, so in an anisotropic metal it mixes directions. It's left out where the anisotropy is extreme, or puts it above the mobility for every choice of axes. The ballistic conductance is per area of the named plane. x lies along a, y in the plane of a and b, and z at right angles to both.", "tests": "Our tests, as shares of a Hall tensor's largest component (or of 0.5e-10 m³/C, if that is more), for assumed scattering: in the main method, finer meshes and sheets moved about 4,000 metals' tensors at 0 K by a median 0.3%, about one in 100 by over 10%, and the worst by 56%. Our own sum over the triangles stands in for the orbits where the usual sheets failed, where ρλ differs over tenfold between directions, or where the tensors at 0 and 295 K lie very far apart. In PBEsol, VASP with BoltzTraP2 repeated 131 cells of up to 8 atoms within a median 2.5% for equal paths and 5% for equal times, though a tenth were over about 20% off, and the worst 73%. The finer settings moved the mean transverse magnetoresistance at 100 T nm by a median 0.3% of itself and up to 20%, where it's over 0.001%. HSE06's k-mesh is twice as coarse as the others', and neither it nor the phonons' meshes were tested.", "lab_check": "Our Hall coefficients missed their lab check, which was fixed beforehand for equal paths. In 15 nonmagnetic compounds at room temperature, two of them silicides and none an aluminide, the main method's differed from the measured ones by a median 59%, with one sign wrong, and 5 of 14 elements' signs were wrong too. For equal times the compounds' differed by 57%, with no sign wrong. With the phonons' own scattering they differed by 39%, with no sign wrong, in the 14 that gave a value. Most of the measurements are of films or were read off figures, and three doubtful ones were left out. Other studies of three of our worst misses, which we looked for only afterwards, differ from those used by up to tenfold and lie nearer to ours, so these figures may overstate our errors up to twofold.", "series": ["Crystals in Pnma with 8 B, 4 Os and 4 X in the primitive cell: Hall coefficients"], "doubts": ["Some of these results are doubtful; see the notes after them."], "with_the_phonons'_scattering": "Its phonons weren't calculated, so its stability is unchecked too.", "Hall_coefficient_at_295_K_for_assumed_scattering_1e-10_m3_C": {"r²SCAN": {"equal_mean_free_paths": {"field along a": -11.7, "field along b": 2.07, "field along c": 1.09, "mean": -2.85}, "equal_relaxation_times": {"field along a": -18.6, "field along b": 0.476, "field along c": 0.763, "mean": -5.78}}, "PBEsol": {"equal_mean_free_paths": {"field along a": -9.85, "field along b": 1.04, "field along c": -0.177, "mean": -3.0}, "equal_relaxation_times": {"field along a": -16.9, "field along b": -0.045, "field along c": 0.377, "mean": -5.51}}, "LAK": {"equal_mean_free_paths": {"field along a": -13.2, "field along b": 5.24, "field along c": 3.22, "mean": -1.58}, "equal_relaxation_times": {"field along a": -21.0, "field along b": 3.6, "field along c": 4.15, "mean": -4.4}}, "HSE06": {"equal_mean_free_paths": {"field along a": -20.7, "field along b": 11.5, "field along c": 8.7, "mean": -0.17}, "equal_relaxation_times": {"field along a": -31.2, "field along b": 7.52, "field along c": 9.45, "mean": -4.75}}, "r²SCAN with spin–orbit coupling": {"equal_mean_free_paths": {"field along a": -18.1, "field along b": 6.43, "field along c": 1.63, "mean": -3.33}, "equal_relaxation_times": {"field along a": -21.0, "field along b": 4.17, "field along c": -1.24, "mean": -6.02}}}, "its_mean_for_equal_paths": {"sign": "All 5 methods with a value have it negative, though they share that assumption.", "range_across_methods_1e-10_m3_C": 3.16, "as_percent_of_their_mean_size": 140.0}, "from_that_mean": {"r²SCAN": {"sign": "as of electrons", "Hall_density_1e22_per_cm3": 2.19, "Hall_density_per_atom": 0.247, "Hall_mobility_for_each_nm_of_path_cm2_V_s": 0.948}, "PBEsol": {"sign": "as of electrons", "Hall_density_1e22_per_cm3": 2.08, "Hall_density_per_atom": 0.235, "Hall_mobility_for_each_nm_of_path_cm2_V_s": 1.03}, "LAK": {"sign": "as of electrons", "Hall_density_1e22_per_cm3": 3.96, "Hall_density_per_atom": 0.446, "Hall_mobility_for_each_nm_of_path_cm2_V_s": 0.497}, "r²SCAN with spin–orbit coupling": {"sign": "as of electrons", "Hall_density_1e22_per_cm3": 1.87, "Hall_density_per_atom": 0.211, "Hall_mobility_for_each_nm_of_path_cm2_V_s": 0.825}}, "by_band_in_r²SCAN_for_equal_paths": {"about": "The bands near the Fermi level, upwards in energy, but for those with next to no part. Two that a screw axis sticks together on a face of the zone count as one.", "bands": [{"percent_of_the_conductivity": 47.0, "part_of_the_mean_Hall_coefficient_1e-10_m3_C": 8.14}, {"percent_of_the_conductivity": 53.0, "part_of_the_mean_Hall_coefficient_1e-10_m3_C": -11.0}]}, "magnetoresistance": {"about": "The rise of the resistivity in a field, in % and to no finer than 0.001, for equal paths. It depends only on the field times the path. A mean is over fields and currents along x, y and z. These values have no lab check.", "transverse_mean": {"r²SCAN": {"100 T nm": 1.9, "1000 T nm": 49.0}, "PBEsol": {"100 T nm": 1.9, "1000 T nm": 52.0}, "LAK": {"100 T nm": 1.7, "1000 T nm": 47.0}, "HSE06": {"100 T nm": 1.4, "1000 T nm": 46.0}, "r²SCAN with spin–orbit coupling": {"100 T nm": 2.0, "1000 T nm": 61.0}}, "longitudinal_mean": {"r²SCAN": {"100 T nm": 1.2, "1000 T nm": 19.0}, "PBEsol": {"100 T nm": 1.1, "1000 T nm": 19.0}, "LAK": {"100 T nm": 1.1, "1000 T nm": 19.0}, "HSE06": {"100 T nm": 0.98, "1000 T nm": 19.0}, "r²SCAN with spin–orbit coupling": {"100 T nm": 0.66, "1000 T nm": 11.0}}, "in_r²SCAN_at_100_T_nm": {"field along x": {"current along x": 1.5, "current along y": 1.9, "current along z": 1.7}, "field along y": {"current along x": 3.4, "current along y": 1.5, "current along z": 1.6}, "field along z": {"current along x": 1.4, "current along y": 1.2, "current along z": 0.48}}}, "Fermi_surface": {"r²SCAN": {"rho_lambda_1e-16_ohm_m2": {"along a": 25.9, "along b": 31.1, "along c": 34.5, "mean": 30.1}, "mean_speed_1e5_m_s": 2.58, "ballistic_conductance_1e15_S_m2": {"(001)": 0.233, "(100)": 0.271, "(010)": 0.242, "(110)": 0.263, "(101)": 0.248, "(011)": 0.235, "(111)": 0.248}}, "PBEsol": {"rho_lambda_1e-16_ohm_m2": {"along a": 24.6, "along b": 30.6, "along c": 33.9, "mean": 29.2}, "mean_speed_1e5_m_s": 2.42, "ballistic_conductance_1e15_S_m2": {"(001)": 0.239, "(100)": 0.284, "(010)": 0.246, "(110)": 0.273, "(101)": 0.258, "(011)": 0.241, "(111)": 0.256}}, "LAK": {"rho_lambda_1e-16_ohm_m2": {"along a": 28.5, "along b": 32.9, "along c": 34.4, "mean": 31.7}, "mean_speed_1e5_m_s": 2.68, "ballistic_conductance_1e15_S_m2": {"(001)": 0.228, "(100)": 0.25, "(010)": 0.23, "(110)": 0.246, "(101)": 0.235, "(011)": 0.225, "(111)": 0.235}}, "HSE06": {"rho_lambda_1e-16_ohm_m2": {"along a": 35.2, "along b": 38.2, "along c": 39.8, "mean": 37.6}, "mean_speed_1e5_m_s": 3.15, "ballistic_conductance_1e15_S_m2": {"(001)": 0.197, "(100)": 0.206, "(010)": 0.198, "(110)": 0.206, "(101)": 0.198, "(011)": 0.192, "(111)": 0.199}}, "r²SCAN with spin–orbit coupling": {"rho_lambda_1e-16_ohm_m2": {"along a": 39.0, "along b": 38.5, "along c": 44.0, "mean": 40.3}, "mean_speed_1e5_m_s": 2.18, "ballistic_conductance_1e15_S_m2": {"(001)": 0.174, "(100)": 0.184, "(010)": 0.188, "(110)": 0.196, "(101)": 0.182, "(011)": 0.18, "(111)": 0.189}}}, "at_0_K": {"Hall_coefficient_1e-10_m3_C": {"r²SCAN": {"equal_mean_free_paths": {"field along a": -12.8, "field along b": 2.67, "field along c": 0.707, "mean": -3.16}, "equal_relaxation_times": {"field along a": -19.8, "field along b": 0.26, "field along c": -0.188, "mean": -6.58}}, "r²SCAN with spin–orbit coupling": {"equal_mean_free_paths": {"field along a": -22.1, "field along b": 5.69, "field along c": 2.09, "mean": -4.77}, "equal_relaxation_times": {"field along a": -22.9, "field along b": 3.11, "field along c": -4.8, "mean": -8.2}}}, "largest_change_of_a_component_with_finer_meshes_and_sheets_in_r²SCAN": {"equal_mean_free_paths": {"1e-10_m3_C": 0.026, "percent_of_the_largest_component": 0.2}, "equal_relaxation_times": {"1e-10_m3_C": 0.015, "percent_of_the_largest_component": 0.1}}}, "copper_calculated_likewise": {"Hall_coefficient_at_295_K_1e-10_m3_C": {"with_the_phonons'_scattering": {"r²SCAN": -0.399, "PBEsol": -0.389, "RPBE": -0.477}, "equal_mean_free_paths": {"r²SCAN": -0.357, "PBEsol": -0.358, "LAK": -0.35, "HSE06": -0.375}, "equal_relaxation_times": {"r²SCAN": -0.452, "PBEsol": -0.453, "LAK": -0.444, "HSE06": -0.472}}, "transverse_magnetoresistance_at_100_T_nm_percent": {"r²SCAN": 0.027, "PBEsol": 0.027, "LAK": 0.027, "HSE06": 0.028}}, "structure_in_r²SCAN": {"conventional_cell": {"lengths_A": [5.6413, 5.1807, 6.1639], "angles_deg": [90.0, 90.0, 90.0]}, "primitive_vectors_A": [[5.6413, 0.0, 0.0], [0.0, 5.1807, 0.0], [0.0, 0.0, 6.1639]], "fractional_sites": [["Sc", 0.0107, 0.25, 0.1711], ["Sc", 0.4893, 0.75, 0.6711], ["Sc", 0.9893, 0.75, 0.8289], ["Sc", 0.5107, 0.25, 0.3289], ["Os", 0.1775, 0.25, 0.6798], ["Os", 0.3225, 0.75, 0.1798], ["Os", 0.8225, 0.75, 0.3202], ["Os", 0.6775, 0.25, 0.8202], ["B", 0.1451, 0.5807, 0.4668], ["B", 0.3549, 0.4193, 0.9668], ["B", 0.8549, 0.0807, 0.5332], ["B", 0.6451, 0.9193, 0.0332], ["B", 0.8549, 0.4193, 0.5332], ["B", 0.6451, 0.5807, 0.0332], ["B", 0.1451, 0.9193, 0.4668], ["B", 0.3549, 0.0807, 0.9668]]}, "notes_on_the_results": {"doubts": ["In HSE06 the program warned of a possible lower state, with a gap or unpaired spins, though true metals can get that warning too. None was searched for.", "In r²SCAN its bands' parts of the mean Hall coefficient for equal paths nearly cancel, so unequal scattering could change even its sign."]}, "run_times": ["r²SCAN relaxation of the crystal, with a search for lower electronic states, in our DFT code (16 atoms): 199 s on 32 vCPUs (AMD EPYC).", "r²SCAN Fermi sheets at 295 K, with their orbits in a magnetic field, in our DFT code (16 atoms): 596 s on 16 vCPUs (AMD EPYC 9755).", "r²SCAN Fermi sheets at 0 K, with their orbits in a magnetic field, in our DFT code, 2 runs (16 atoms): 68 to 213 s each on 16 vCPUs (Intel Xeon).", "PBEsol Fermi sheets at 295 K, with their orbits in a magnetic field, in our DFT code (16 atoms): 584 s on 16 vCPUs (Intel Xeon).", "LAK Fermi sheets at 295 K, with their orbits in a magnetic field, in our DFT code (16 atoms): 415 s on 16 vCPUs (Intel Xeon).", "HSE06 Fermi sheets at 295 K, with their orbits in a magnetic field, in our DFT code (16 atoms): 172 s on 16 vCPUs (AMD EPYC).", "r²SCAN with spin–orbit coupling Fermi sheets at 295 K, with their orbits in a magnetic field, in our DFT code (16 atoms): 184 s on 16 vCPUs (AMD EPYC).", "r²SCAN with spin–orbit coupling Fermi sheets at 0 K, with their orbits in a magnetic field, in our DFT code (16 atoms): 353 s on 16 vCPUs (Intel Xeon)."]}